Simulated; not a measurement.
{"series": "Scattering at one chosen face of each conductor, with one of its outermost Si atoms missing from the cell", "what_changes": "the conductor, and with it the face", "about": "These values are gathered from the members' own records, and the series may have further members that aren't given here. A pair of members is compared in the methods that have both. The methods disagree on it if two put it in opposite orders, each by more than any stated margin, and it's otherwise too close to tell if one is within that margin. Signs are counted likewise. A percentage is null where the mean size is within the margin. Agreement between methods doesn't show that they're right.", "quantities": [{"quantity": "the defect's cross-section, in Å²", "methods_and_checks": ["Plane-wave PAW DFT in the DFT code gave the probabilities with which the face reflects each Bloch state at the Fermi level of a half-infinite crystal into each other one. Boltzmann's equation then gave what that costs a current along the face, with the crystal's own band velocities and one mean free path for all states. Nothing is fitted. Structures were relaxed in r²SCAN (with rVV10 under a sheet), in cells about 1 nm wide, but for steps and ordered layers. A learned potential first relaxed any defects and roughness, and annealed or melted any cover that was laid at random, which may have ordered. All methods share those structures. Faces and their endings were chosen by their geometry, and not by their energies. drift_lost is 0 for a face that keeps every electron's velocity along it, and 1 for a diffuse one, and it passes 1 where electrons are turned back. One minus it is the specularity that gives a thick film the same resistivity under Fuchs' boundary condition on this crystal's own Fermi surface. That isn't the one that the free-electron formula would fit, nor the share that keeps its wavevector. The added resistivity times the thickness is for one such face on a film that is much thicker than the mean free path, and doesn't depend on that path. Both are means over the current's directions in the face, unless one is named. A point defect's cross-section is the rise in drift_lost over the flat bare face's, times the area for each defect. The atoms are frozen. Left out are roughness on scales beyond the cell, any conduction by surface states or by a covering layer itself, collisions while an electron lingers at the face, and a thin film's own quantised bands. This method missed its lab check. The main method differed from 14 measured rises in resistivity of thin single-crystal films, of 6 elemental metals, by a factor of 1.8 on average (all too low), with a guessed roughness or cover and the other face diffuse. In the one magnet it was over fourfold too low. It differed from 12 measured effects of covering or roughening a face by a factor of 2.0 on average, and on differences between one metal's covers did hardly better than predicting none. Nearly all of those measurements are from one laboratory. No compound has a firm check. Earlier calculations of scattering at faces missed too. For adsorbates in eight small cells, a cutoff of 570 eV, a thicker slab and a denser self-consistent mesh each moved drift_lost by at most 1.5%, four times the summed k-points by at most 3% (but one bare face's by 7%), and a deeper and finer relaxation by at most 6%. Cells 1.5 times as wide moved it by at most 3% for four rough faces and by +13% for an oxidised one, and raised four lone adsorbates' cross-sections by 0 to 23%. A smearing of 0.2 eV can itself change a face's reflections. Quantum wave packets, in tight-binding models fitted to DFT, were run on wide unrelaxed films 4 to 10 nm thick, with a lifetime of 15 fs. Their rise over the bulk's resistivity was the following multiple of this model's for the same finite film: 1.07 to 1.4 for rough Cu(111) and Cu(100), 1.4 to 1.6 for rough Rh(111), 1.6 to 2.4 for rough Mo(100), 0.8 to 0.9 for flat Cu(111), 1.2 to 1.3 for flat Rh(111), and 1.6 to 1.9 for flat Mo(100). On flat Cu(100) they gave a rise of 2 to 4%, where this model gives under 0.5%."], "members": [{"member": "CoSi2(111), ending in Si that lies 0.77 Å above the next layer, of Co", "note": "It has one in each 147 Å².", "r²SCAN": 57.3, "PBEsol": 57.8, "LAK": 57.1}, {"member": "NiSi(010)", "note": "It has one in each 114 Å².", "r²SCAN": 34.3, "PBEsol": 33.9, "LAK": 31.8}, {"member": "NiSi2(111), ending in Si that lies 0.78 Å above the next layer, of Ni", "note": "It has one in each 151 Å².", "r²SCAN": 14.7, "PBEsol": 12.5, "LAK": 14.6}, {"member": "TiSi2(001)", "note": "It has one in each 157 Å². In this cell the flat bare face is reconstructed, with its outermost atoms 0.16 Å rms off the crystal's period. It may differ in another cell or when warm. Even the face's atoms over 4.8 Å from the defect moved by 0.21 Å rms, so its cross-section may include a change of the whole cell's reconstruction, and not be a lone defect's.", "r²SCAN": 32.0, "PBEsol": 32.1, "LAK": 32.0}], "agreement": {"margin": 1.5, "all methods": {"on_each_member's_sign": {"agree": 4, "disagree": 0}, "on_each_pair's_order": {"agree": 5, "disagree": 0, "too_close_to_tell": 1}}, "PBEsol against r²SCAN": {"on_each_member's_sign": {"agree": 4, "disagree": 0}, "on_each_pair's_order": {"agree": 6, "disagree": 0}, "mean_difference": -0.5, "mean_absolute_difference_as_percent_of_the_mean_size": 2.3, "mean_absolute_difference_in_changes_between_members_as_percent_of_their_mean_size": 6.6}, "LAK against r²SCAN": {"on_each_member's_sign": {"agree": 4, "disagree": 0}, "on_each_pair's_order": {"agree": 5, "disagree": 0, "too_close_to_tell": 1}, "mean_difference": -0.7, "mean_absolute_difference_as_percent_of_the_mean_size": 2.0, "mean_absolute_difference_in_changes_between_members_as_percent_of_their_mean_size": 5.8}}}, {"quantity": "the rise in resistivity times thickness for one defect on each nm², in µΩ cm nm", "methods_and_checks": ["Plane-wave PAW DFT in the DFT code gave the probabilities with which the face reflects each Bloch state at the Fermi level of a half-infinite crystal into each other one. Boltzmann's equation then gave what that costs a current along the face, with the crystal's own band velocities and one mean free path for all states. Nothing is fitted. Structures were relaxed in r²SCAN (with rVV10 under a sheet), in cells about 1 nm wide, but for steps and ordered layers. A learned potential first relaxed any defects and roughness, and annealed or melted any cover that was laid at random, which may have ordered. All methods share those structures. Faces and their endings were chosen by their geometry, and not by their energies. drift_lost is 0 for a face that keeps every electron's velocity along it, and 1 for a diffuse one, and it passes 1 where electrons are turned back. One minus it is the specularity that gives a thick film the same resistivity under Fuchs' boundary condition on this crystal's own Fermi surface. That isn't the one that the free-electron formula would fit, nor the share that keeps its wavevector. The added resistivity times the thickness is for one such face on a film that is much thicker than the mean free path, and doesn't depend on that path. Both are means over the current's directions in the face, unless one is named. A point defect's cross-section is the rise in drift_lost over the flat bare face's, times the area for each defect. The atoms are frozen. Left out are roughness on scales beyond the cell, any conduction by surface states or by a covering layer itself, collisions while an electron lingers at the face, and a thin film's own quantised bands. This method missed its lab check. The main method differed from 14 measured rises in resistivity of thin single-crystal films, of 6 elemental metals, by a factor of 1.8 on average (all too low), with a guessed roughness or cover and the other face diffuse. In the one magnet it was over fourfold too low. It differed from 12 measured effects of covering or roughening a face by a factor of 2.0 on average, and on differences between one metal's covers did hardly better than predicting none. Nearly all of those measurements are from one laboratory. No compound has a firm check. Earlier calculations of scattering at faces missed too. For adsorbates in eight small cells, a cutoff of 570 eV, a thicker slab and a denser self-consistent mesh each moved drift_lost by at most 1.5%, four times the summed k-points by at most 3% (but one bare face's by 7%), and a deeper and finer relaxation by at most 6%. Cells 1.5 times as wide moved it by at most 3% for four rough faces and by +13% for an oxidised one, and raised four lone adsorbates' cross-sections by 0 to 23%. A smearing of 0.2 eV can itself change a face's reflections. Quantum wave packets, in tight-binding models fitted to DFT, were run on wide unrelaxed films 4 to 10 nm thick, with a lifetime of 15 fs. Their rise over the bulk's resistivity was the following multiple of this model's for the same finite film: 1.07 to 1.4 for rough Cu(111) and Cu(100), 1.4 to 1.6 for rough Rh(111), 1.6 to 2.4 for rough Mo(100), 0.8 to 0.9 for flat Cu(111), 1.2 to 1.3 for flat Rh(111), and 1.6 to 1.9 for flat Mo(100). On flat Cu(100) they gave a rise of 2 to 4%, where this model gives under 0.5%."], "members": [{"member": "CoSi2(111), ending in Si that lies 0.77 Å above the next layer, of Co", "note": "It has one in each 147 Å².", "r²SCAN": 10.81, "PBEsol": 10.75, "LAK": 10.88}, {"member": "NiSi(010)", "note": "It has one in each 114 Å².", "r²SCAN": 7.44, "PBEsol": 7.37, "LAK": 6.92}, {"member": "NiSi2(111), ending in Si that lies 0.78 Å above the next layer, of Ni", "note": "It has one in each 151 Å².", "r²SCAN": 4.47, "PBEsol": 3.55, "LAK": 4.58}, {"member": "TiSi2(001)", "note": "It has one in each 157 Å². In this cell the flat bare face is reconstructed, with its outermost atoms 0.16 Å rms off the crystal's period. It may differ in another cell or when warm. Even the face's atoms over 4.8 Å from the defect moved by 0.21 Å rms, so its cross-section may include a change of the whole cell's reconstruction, and not be a lone defect's.", "r²SCAN": 5.25, "PBEsol": 5.29, "LAK": 5.24}], "agreement": {"margin": 0.2, "all methods": {"on_each_member's_sign": {"agree": 4, "disagree": 0}, "on_each_pair's_order": {"agree": 6, "disagree": 0}}, "PBEsol against r²SCAN": {"on_each_member's_sign": {"agree": 4, "disagree": 0}, "on_each_pair's_order": {"agree": 6, "disagree": 0}, "mean_difference": -0.253, "mean_absolute_difference_as_percent_of_the_mean_size": 3.9, "mean_absolute_difference_in_changes_between_members_as_percent_of_their_mean_size": 13.6}, "LAK against r²SCAN": {"on_each_member's_sign": {"agree": 4, "disagree": 0}, "on_each_pair's_order": {"agree": 6, "disagree": 0}, "mean_difference": -0.0875, "mean_absolute_difference_as_percent_of_the_mean_size": 2.5, "mean_absolute_difference_in_changes_between_members_as_percent_of_their_mean_size": 9.3}}}]}